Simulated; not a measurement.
{"formula": "CdZn4Te4Se", "space_group": "Imm2", "property": "point defect", "of": {"defect": "Cd vacancy"}, "method": {"name": "DD-RSH-CAM supercell at one k-point, with the atoms held where r²SCAN+rVV10 left them after a search in PBEsol, and corrected for its size", "program": "VASP 6.6.1, with our DFT code for the band gap and the permittivities, and pydefect 0.10.1 for the correction"}, "notes": ["Charges from +4 to −2 were calculated, in a supercell of 50 atoms whose images lie 10.5 Å apart. There, at one mean-value k-point, away from Γ, VASP relaxed 28 defect structures with PBEsol, and then, with r²SCAN+rVV10, the best at each charge that the defect held. A relaxation stops, often at its first step in the second functional, once it is predicted to gain under 4 meV more in the first or 8 meV in the second, and that gain is counted. One that runs out of steps may have up to 50 meV left. The size correction (after Kumagai and Oba) uses a static permittivity of 10.3.", "At a charge of 0 or above, the vacancy's holes can bond the anions around it in many ways. So further starting structures brought those anions together, or moved one towards the empty site. The most promising new structures, if any, were also relaxed in r²SCAN+rVV10, and count where it finds them clearly lower. A still lower one isn't ruled out.", "The remaining notes are on the crystal's structure and ground state.", "The gap in r²SCAN+rVV10 is typically 20 to 30% too narrow, by our tests.", "With spin–orbit coupling a gap in r²SCAN+rVV10 is usually too narrow, so it needn't be nearer the real one than the gap without."], "caution": "Some of these results are doubtful; see the notes after them.", "values": {"host_band_gap_eV": 2.48, "stable_charges": null, "transition_levels": [{"charges": "+2/-1", "above_valence_band_eV": null, "below_conduction_band_eV": null}, {"charges": "-1/-2", "above_valence_band_eV": 0.81, "below_conduction_band_eV": 1.68}]}, "structure": {"cell": {"a": 4.304, "b": 21.417, "c": 6.097}, "sites": [["Cd", "2a", 0, 0, 0], ["Zn", "4d", 0, 0.2029, 0.0334], ["Zn", "4d", 0, 0.4032, 0.0313], ["Te", "4d", 0, 0.1029, 0.2845], ["Te", "4d", 0, 0.3027, 0.2844], ["Se", "2b", 0, 0.5, 0.2459]], "relaxed_in": "r²SCAN+rVV10", "starting_structure": "a calculated one, made by putting other elements into a structure from the Materials Project or the Crystallography Open Database and relaxing it with the learned potential PET-OMat"}, "ground_state": {"method": "r²SCAN+rVV10", "program": "our DFT code", "energy_above_hull_meV_per_atom": 13, "magnetic_order": "none"}, "notes_on_the_results": {"notes": ["VASP then ran DD-RSH-CAM on five of the defect's structures and on the perfect cell, with the atoms held. Those are the states that were stable in r²SCAN or might become so, and the hybrid hasn't tested any other charge. The valence-band top is the perfect cell's highest level, moved by r²SCAN's step from its k-point to the true top, and the gap of 2.5 eV is DD-RSH-CAM's by our DFT code. These values leave out spin–orbit coupling, which narrows the ground state's gap by 0.23 eV. DD-RSH-CAM's share of exact exchange falls from 100% at short range to 13% at long range, which is the inverse of the crystal's electronic permittivity, and is half way between at 0.4 Å.", "As the Fermi level rises through the gap, the defect's charge seems to go from +2 to −1, then −2. (+2/−1) isn't settled: at a charge of 0, a further hole may well be held like the one before it, but this method can't show by how much. The charge of +2 may not be stable at all, since the state at a charge of 0 may lie lower. (−1/−2) lies 0.81 eV above the valence-band top and 1.68 eV below the conduction-band bottom.", "Counting from the valence-band top, the study from r²SCAN+rVV10's energies, in HSE06's gap of 2.0 eV, has (0/−1) not settled; (−1/−2) at 0.66 eV. That puts (−1/−2) 1.37 eV below HSE06's conduction-band bottom. That study's energy at a charge of −1 isn't plain r²SCAN's, whose self-interaction tends to spread a carrier. The trapped hole's energy is taken from its orbital, as calculated in the same structure without that carrier.", "At a charge of −2, its 2 nearest Se (at first 2.65 Å away) move about 0.2 Å inwards, and its 2 nearest Te (at first 2.81 Å away) move about 0.3 Å inwards. At a charge of −1, with one unpaired electron and 61% of the atoms' spin on two Te, its 2 nearest Se (at first 2.65 Å away) move about 0.25 Å inwards, and its 2 nearest Te (at first 2.81 Å away) move about 0.3 Å inwards. At a charge of +2, one Te atom nearby moves 3.3 Å, into the empty site, and then has 2 Se at 2.77 Å and 1 Te at 2.91 Å.", "With self-interaction taken out, the study in r²SCAN traps a hole 0.66 eV from the valence-band top, at a charge of −1. Methods can differ by half an eV or more on such a carrier, even on one structure.", "These further numbers aren't settled. By DD-RSH-CAM's own states, at +2, +1, −1 and −2, (+2/−1) lies 0.27 eV above the valence-band top.", "At a charge of +2 it has in effect become Te on Cd's site beside a vacancy of Te. No barrier to that change was calculated, so a plain vacancy may persist, with other levels. Only the nearest neighbours are listed, so longer bonds may be left out."], "on_the_method": {"known_error": "This sort of defect wasn't checked systematically, but donors' levels deeper than 0.1 eV were 0.4 eV from measured ones on average, and anion vacancies' 0.2 eV."}}, "run_times": {"this_property": ["Our DFT code, r²SCAN DFPT permittivity and Born charges with their ground state (10 atoms, 64 k-points, 432-point k-mesh for the density and further k-points of its own for the field's response): 1.7 min on 16 vCPUs (AMD EPYC).", "Our DFT code, RPA@r²SCAN dielectric matrix at one q-point with its ground state (10 atoms, 9 k-points, 1,172 empty bands, 150 eV screening cutoff): 99 s on 16 vCPUs (AMD EPYC).", "Our DFT code, DD-RSH-CAM single point (10 atoms, 48 k-points): 82 s on 16 vCPUs (AMD EPYC).", "Our DFT code, r²SCAN single point, 2 runs (10 atoms): 8 s (36 k-points) and 19 s (200 k-points) on 4 vCPUs (AMD EPYC 9R45).", "Our DFT code, r²SCAN single point with band energies, 2 runs (10 atoms, 36 k-points): 14 s (bands at 4 k-points) and 42 s (bands at 60 k-points) on 4 vCPUs (Intel Xeon).", "Our DFT code, HSE06 single point (10 atoms, 48 k-points): 87 s on 16 vCPUs (AMD EPYC).", "Our DFT code, r²SCAN single point with band energies (10 atoms, 100 k-points, bands at 4 k-points): 13 s on 4 vCPUs (AMD EPYC).", "Our DFT code, r²SCAN DFPT Γ-point phonons, permittivity and Born charges with their ground state (10 atoms, 64 k-points, 432-point k-mesh for the density and further k-points of its own for the field's response): 2.0 min on 16 vCPUs (AMD EPYC).", "pydefect, finite-size charge corrections, 33 runs: 2 to 3 s each on 4 vCPUs, summing to 87 s.", "Its runs, timed or not, include those on the perfect crystal, and the semilocal search for the defect's structures."]}}